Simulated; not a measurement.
{"formula": "VZnSn4", "space_group": "P4/mcc", "property": "magnetic ordering temperature, exchange couplings and magnons", "method": {"name": "r²SCAN linear response, with a classical Monte Carlo", "program": "The DFT code and UppASD 6.0.2"}, "notes": ["The spins are turned slightly, with all the electrons free to relax, and the energy is mapped on E = −Σ J e·e over pairs of unit vectors, so a positive J favours parallel spins.", "The Curie–Weiss temperature is much rougher than an ordering temperature, and can have the wrong sign where couplings compete.", "A coupling's neighbours are the number of such pairs that an atom of its first site has, on average.", "The values leave out spin–orbit coupling.", "The remaining notes are on the crystal's structure and ground state.", "r²SCAN puts grey tin, the reference for Sn, about 0.1 eV per atom too far below white tin, the metal (against the real difference in Mehl et al., arXiv:2010.07168). So a metal's formation energy can be about 0.1 eV too high for each Sn atom, as our fit to measured intermetallics also finds, with a wide scatter. That changes its energy above the hull only where elemental Sn is a competing phase."], "caution": "Some of these results are doubtful; see the notes after them.", "values": {"neel_temperature_K": 790, "mean_field_temperature_K": 1130, "curie_weiss_temperature_K": -1010, "model_keeps_the_order": true, "magnon_bandwidth_meV": 397, "mean_spins_with_what_they_induce_μB": {"V": 1.59}, "chief_couplings": [{"pair": "V–V", "distance_Å": 2.78, "neighbours": 2, "spins": "opposed", "J_meV": -94.5}, {"pair": "V–V", "distance_Å": 5.56, "neighbours": 2, "spins": "parallel", "J_meV": 3.2}, {"pair": "V–V", "distance_Å": 7.4, "neighbours": 8, "spins": "opposed", "J_meV": -7.0}, {"pair": "V–V", "distance_Å": 8.34, "neighbours": 2, "spins": "opposed", "J_meV": -5.1}, {"pair": "V–V", "distance_Å": 10.1, "neighbours": 8, "spins": "opposed", "J_meV": -3.2}]}, "structure": {"cell": {"a": 6.863, "c": 5.559}, "sites": [["V", "2a", 0, 0, 0.25], ["Zn", "2c", 0.5, 0.5, 0.25], ["Sn", "8m", 0.1391, 0.3305, 0]], "relaxed_in": "r²SCAN", "starting_structure": "a calculated one from the Alexandria database"}, "ground_state": {"method": "r²SCAN", "program": "dft", "energy_above_hull_meV_per_atom": 149, "magnetic_order": "antiferromagnetic"}, "notes_on_the_results": {"notes": ["The state that began with all its spins parallel has lost its moments, and lies 40 meV per spin above this order in r²SCAN, which is far less than parallel spins do in the model. So its spins don't follow the model, and none of these values can be relied on.", "In this calculation it is a metal.", "All of one atom's couplings add up to: V +292 meV. In such a sum each counts as positive where it favours this order. The model fades them out between 12 and 24 Å, and each sum is of the faded ones, though the chief couplings are given whole. In the model, parallel spins lie 276 meV per spin above this order, with the structure held.", "In the model this order is stable against every small turn, so no spiral, canting or other order lies lower.", "The magnons are from linear spin-wave theory without anisotropy, and long waves travel at 200 km/s. But the long waves depend too much on distant couplings for that to be given as a value. The higher magnons would be broadened by the electrons' spin flips.", "The response is on a k-mesh of 441 points, with a smearing of 0.1 eV.", "A metal's distant couplings converge slowly. In our test on 142 metals of up to 16 atoms, by the force theorem, a k-mesh 1.5 times as fine, with the couplings faded out by 36 Å, changed the mean-field temperature by a median 1%. It changed those stiffnesses and magnon speeds that we would give as values by a median 3%, and one in ten by over 14%, and it reversed the order's stability against small turns in 9 of the metals.", "The remaining notes are on the crystal's structure and ground state.", "Only some starts reach its moments, and DFT often gives such a metal moments that the real one lacks, so this one's may not be real."]}, "run_times": {"this_property": ["r²SCAN single point (12 atoms, 54 k-points, spin-polarised, light settings): 25 s on 4 vCPUs (Intel Xeon).", "r²SCAN single point with exchange couplings (12 atoms, 441 k-points, spin-polarised): 6.3 min on 16 vCPUs (Intel Xeon).", "UppASD, classical Heisenberg Monte Carlo temperature scan with the model's ground state and spin waves (2 spins and 444 couplings per cell, supercells of some thousands of spins): 3.5 min on 2 vCPUs (AMD EPYC).", "Together these used 1.8 vCPU-hours."]}}